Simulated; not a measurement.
{"material": "P6₃/mmc Hf(0001) on P4/mmm CoPt(101)", "family": "joints between two conductors", "design": {"substrate": "CoPt", "film": "Hf", "fit": 1}, "method": "One abrupt interface between two stoichiometric slabs in vacuum, at 0 K, with the film strained to the substrate. Indices are on the axes of each space group's standard setting. Each crystal was relaxed beforehand in r²SCAN+rVV10 in VASP. The learned potential PET-MAD ranked its faces and endings, and with D3 chose the arrangement, and but for magnetic metals and some other magnets set the film's thinning and inner displacements and each slab's far face, which DFT holds as they are. r²SCAN+rVV10 in our DFT code (PAW, 480 eV, dipole correction) relaxed up to 6 Å on each side of the interface, and the same atoms of each slab alone, for up to three pairs of endings. The values are those of the pair with the highest work of separation less the cost of its two cuts, which is the potential's less what the bare slabs gain in DFT.", "check_against_measurements": {"summary": "The works were compared with published values for 30 pairs. The 6 pairs of solid elements, whose values rest on estimated surface energies, were 0.27 J/m² off (root mean square), but the 24 of a metal on a carbide, nitride or boride, mostly measured as liquid drops and then raised by 28% (the median by which the solid metals' calculated surface energies exceed their liquids' measured surface tensions), were 1.3 J/m² too high on average, and their differences hardly beat predicting none (1.15 against 1.26 J/m²). The work functions of 41 faces, nearly all of elements, were 0.31 eV off, and 0.11 eV too low on average. Works between other compounds, and the distance, are unchecked. About a fifth of the library was added after this comparison: most of its magnets, ordered alloys and semimetals, every crystal of over 24 atoms, and those with Pr, Nd or a noble gas.", "properties": {"work of separation": {"bar": "missed, with an error in a change of 1.18 J/m², against a bar of 0.45 and 1.44 for predicting no change", "least_change_taken_as_resolved": "1.45 J/m²"}, "contact potential": {"bar": "missed, with an error in a change of 0.41 eV, against a bar of 0.30 and 0.82 for predicting no change", "least_change_taken_as_resolved": "0.45 eV"}}}, "warnings": ["Nothing tests how far the two crystals would react in time, or whether this interface could be grown. Other faces, endings or oxygen contents can give very different values."], "substrate": {"formula": "CoPt", "space_group": "P4/mmm", "lattice_lengths_A": [2.672, 2.672, 3.711], "face": "(101)", "cells_in_the_ending": 1, "outer_planes_before_relaxing": "CoPt, CoPt at 2.2 Å", "on_the_relaxed_bare_face": "each element's outermost atom lies at a depth of 0.0 Å for Pt and 0.1 Å for Co", "bare_work_function_eV": 5.12}, "film": {"formula": "Hf", "space_group": "P6_3/mmc", "lattice_lengths_A": [3.183, 3.183, 5.022], "face": "(0001)", "cells_in_the_ending": 1, "outer_planes_before_relaxing": "Hf, Hf at 2.5 Å", "note": "The lattice lengths are the unstrained crystal's, and the bare levels the strained film's.", "bare_work_function_eV": 4.75}, "fit": "3 cells of Hf(0001) on 2 of CoPt(101), with [01-10] along [1-1-1], in 24.4 Å² and 39 atoms; the film is strained by −3.1% and −4.2% in the plane and +1.4% along its normal", "values": {"work_of_separation_J_per_m2": 5.15, "shortest_distance_across_A": 2.55, "contact_potential_eV": -0.37}, "standard_errors": {}, "definitions": {"work_of_separation_J_per_m2": "The energy to part the interface into two relaxed slabs, with the film still strained.", "shortest_distance_across_A": "The shortest distance between an atom of the substrate and one of the film.", "contact_potential_eV": "The film's work function less the substrate's, on the bare faces that join."}, "search": ["the learned potential PET-MAD, with D3's dispersion, relaxed 32 placings, and has a work of separation of 5.68 J/m² for this one", "CoPt ends, before relaxing and in one cell of its face, in CoPt, CoPt at 2.2 Å", "Hf ends, before relaxing and in one cell of its face, in Hf, Hf at 2.5 Å", "CoPt's (101) is (111) on the fcc-like axes that are often used for it", "the potential has no spin, and was given Ni in place of Co", "in the search, ferromagnetic CoPt kept its bulk's structure throughout"], "other_endings": [], "bonding": "shortest distance across 2.55 Å (Hf–Co, the film's atom first); contacts within 1.17 times their covalent radii and 0.7 Å of both atoms' shortest: Hf–Co 12.3 per nm² at 2.55–3.16 Å, Hf–Pt 24.6 per nm² at 2.65–3.06 Å", "structure": {"cell_A": [[2.672, 4.573, 0.0], [-2.672, 4.573, 0.0], [0.0, 0.0, 38.4]], "symbols": "Co Pt Co Pt Co Pt Co Pt Co Pt Co Pt Co Pt Co Pt Co Pt Co Pt Co Pt Co Pt Hf Hf Hf Hf Hf Hf Hf Hf Hf Hf Hf Hf Hf Hf Hf", "substrate_atoms": 24, "positions_from_the_learned_potential_A": [[-0.0, 1.34, 7.57], [1.34, 3.63, 7.57], [-0.0, 2.9, 9.73], [-1.34, 5.19, 9.73], [-0.0, 4.46, 11.9], [-1.34, 6.75, 11.9], [-0.0, 1.45, 14.07], [1.34, 3.74, 14.07], [-0.0, 3.01, 16.24], [-1.34, 5.3, 16.24], [0.0, 0.0, 18.41], [1.34, 2.29, 18.41], [-0.0, 5.91, 7.57], [-1.34, 3.63, 7.57], [-0.0, 7.47, 9.73], [1.34, 5.19, 9.73], [0.0, 9.04, 11.9], [1.34, 6.75, 11.9], [-0.0, 6.02, 14.07], [-1.34, 3.74, 14.07], [-0.0, 7.58, 16.24], [1.34, 5.3, 16.24], [0.0, 4.57, 18.41], [1.34, 6.86, 18.41], [0.01, 8.47, 30.83], [-0.9, 3.91, 28.36], [0.02, 8.49, 25.77], [-0.91, 3.93, 23.21], [0.04, 8.43, 20.67], [0.01, 5.43, 30.83], [1.77, 5.44, 28.36], [0.02, 5.44, 25.77], [1.76, 5.44, 23.2], [0.04, 5.48, 20.64], [0.01, 2.38, 30.83], [-0.9, 6.96, 28.36], [0.02, 2.39, 25.77], [-0.89, 6.96, 23.22], [0.04, 2.4, 20.69]], "relaxed_positions_A": [[0.0, 1.34, 7.57], [1.34, 3.63, 7.57], [0.0, 2.9, 9.73], [-1.34, 5.19, 9.73], [0.0, 4.46, 11.9], [-1.34, 6.75, 11.9], [-0.0, 1.42, 14.04], [1.33, 3.72, 14.07], [0.01, 2.98, 16.24], [-1.33, 5.32, 16.21], [-0.01, -0.08, 18.21], [1.37, 2.2, 18.54], [0.0, 5.91, 7.57], [-1.34, 3.63, 7.57], [0.0, 7.47, 9.73], [1.34, 5.19, 9.73], [0.0, 9.04, 11.9], [1.34, 6.75, 11.9], [-0.01, 6.0, 14.04], [-1.34, 3.72, 14.07], [0.01, 7.58, 16.25], [1.33, 5.32, 16.21], [-0.02, 4.44, 18.36], [1.32, 6.78, 18.56], [0.01, 8.5, 30.96], [-0.9, 3.94, 28.49], [0.03, 8.52, 25.9], [-0.9, 3.97, 23.28], [0.03, 8.5, 20.69], [0.01, 5.46, 30.96], [1.78, 5.47, 28.49], [0.03, 5.47, 25.9], [1.79, 5.45, 23.25], [0.03, 5.51, 20.76], [0.01, 2.41, 30.96], [-0.9, 6.99, 28.49], [0.03, 2.42, 25.9], [-0.85, 7.01, 23.28], [0.04, 2.46, 20.83]], "largest_force_eV_per_A": 0.05}, "run_times": ["structure search with the learned potential PET-MAD and D3 (39 atoms): 88 s on 16 vCPUs (AMD EPYC).", "r²SCAN+rVV10 relaxation of a slab in our DFT code, 3 runs (15 to 39 atoms): 33 to 1,142 s each on 16 vCPUs (AMD EPYC).", "r²SCAN+rVV10 single point of a slab in our DFT code, 3 runs (15 to 39 atoms): 34 to 809 s each on 16 vCPUs (AMD EPYC)."]}